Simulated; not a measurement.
{"material": "amorphous SiO₂/largely crystalline HfO₂ with an oxide layer of 75% Ca and 25% Ti", "family": "dipole layers between amorphous silica and largely crystalline hafnia", "design": {"dopant": "Ti", "codopant": "Ca", "share": 75}, "added_cations_1e14_per_cm2": {"Ca": 5.44, "Ti": 1.81}, "method": "Learned potentials made this structure. NEP89 quenched the two films, and PET-MAD relaxed them, and then, with every mass set to 25 u, melted the middle of the stack at 5000 K, held it at 3200 K for 4.5 ps, cooled it to 1400 K in 9 ps and then to 100 K, and relaxed it. r²SCAN at 500 eV (PAW, Γ point, dipole correction) then relaxed it for up to 12 steps, towards 0.12 eV/Å. Atoms tagged 0 stayed where the potentials put them, and those tagged 2 moved as one body. The undoped stacks' and crystalline oxides' values were calculated beforehand in the DFT code, with the same PAW files. A threshold shift is the vacuum step of a blank, which is the same stack with a layer of HfO₂, less this stack's.", "check_against_measurements": "This method missed its check: for six elements, differences between mean shifts were 0.32 V off, where 0.25 was allowed and predicting no change gives 0.44. That supports a large change's direction, and not its size. The other quantities are unchecked. No measured shift was compared for Ca. Measured with Ti alone, in other stacks: about +0.25 V for 1 nm of its oxide (Maeng et al., Applied Physics Letters 96, 082905, 2010).", "limits": "There is no silicon channel, gate metal or fixed charge, and the layer was put at the interface by hand. The potentials have no explicit long-range electrostatics. PET-MAD's energies favour large dipoles more than r²SCAN's do, so it probably exaggerates differences between layers. The slab's free faces can set its gap. The melt's height is fixed by an assumed volume for each oxide, which the added thickness mostly repeats.", "note": "This is one small glass. Its step scatters from glass to glass by 0.6 to 1.2 V, depending on the layer, so only the mean of many is a prediction. A state's shares are as the DFT code divides it among the atoms, and another division would give other shares.", "zero_of_the_shifts": "The blank only adds HfO₂ to HfO₂, which should shift nothing, yet its vacuum step lies 0.26 ± 0.05 V from that of the stack with no layer, for an unknown cause. So the zero of these shifts is unsure by about that much, and those from the blank were mostly more negative than the measured ones.", "threshold_shift_of_all_cells_V": {"mean": -0.563, "standard_error": 0.072, "cells": 128, "mean_from_the_stack_with_no_layer": -0.298}, "r2SCAN": {"vacuum_step_hafnia_less_silica_eV": -0.647, "slab_gap_eV": 3.62, "highest_filled_state_shares": {"Si": 0.0, "O": 0.96, "Hf": 0.03, "Ti": 0.0, "Ca": 0.0}, "lowest_empty_state_shares": {"Si": 0.02, "O": 0.24, "Hf": 0.0, "Ti": 0.72, "Ca": 0.02}, "threshold_shift_V": -1.132, "largest_force_left_eV_per_angstrom": 0.146, "dopants": {"Ca": {"effective_coordination_number": 4.52, "oxygen_bond_angstrom": 2.359, "share_of_its_oxygens_on_Si": 0.33, "share_of_its_oxygens_on_Hf": 0.76}, "Ti": {"effective_coordination_number": 4.05, "oxygen_bond_angstrom": 1.852, "share_of_its_oxygens_on_Si": 0.44, "share_of_its_oxygens_on_Hf": 0.44}}, "Si_O_Si_bridges": 41, "oxygens_on_one_Si": 14, "O_O_bonds": 0}, "structure_from_the_learned_potentials": {"cell_angstrom": [10.5, 10.5, 29.0], "elements": "Si O O Si O O O O O O O O O O Si O O O O Si O Si O Si O O O Si O O Si O Si Si O O O O O Si O O Si Si Si Si Si O O O O O O Si Si O O O Si Si Si Si O O O O O O Si Si O O O O O Hf O O Hf Hf O O O Hf Hf O Hf O Hf O O Hf O O O O O O O O O O Hf Hf O Hf O Hf Hf Hf O O Hf O O O O O O O O Hf O O O O O O Hf O O Hf O Hf Hf O Hf O Hf Hf Hf O O O Ti Ca Ca O O Ca Ca O O Ca O O O O Ca Ti O O", "tags": "011000001100101101111111010100100110011011101011111001101100001100000110122221121212221222111222221221211121111121112211121121211222111122212122111111111111111111", "positions_angstrom": [[5.218, 5.362, 8.16], [0.713, 6.056, 10.878], [7.847, 3.564, 9.482], [4.324, 3.213, 6.271], [1.137, 1.319, 6.087], [6.629, 0.207, 6.289], [0.399, 10.289, 8.241], [4.559, 6.758, 7.601], [2.158, 3.852, 10.589], [0.567, 1.672, 15.487], [2.836, 3.386, 5.629], [2.194, 7.564, 6.817], [1.059, 9.101, 10.199], [7.838, 1.337, 8.407], [1.309, 2.924, 9.538], [8.808, 5.77, 10.178], [4.456, 1.588, 6.4], [9.031, 9.18, 9.955], [5.792, 6.809, 11.907], [5.642, 2.706, 14.716], [5.442, 5.433, 9.722], [4.438, 9.772, 9.545], [3.425, 0.025, 10.536], [5.349, 2.563, 11.982], [0.028, 6.51, 5.669], [9.437, 10.141, 12.64], [10.154, 7.907, 7.822], [9.695, 5.888, 11.523], [5.563, 3.87, 5.395], [4.366, 4.037, 7.694], [1.774, 10.484, 10.725], [4.326, 9.26, 6.448], [7.028, 4.199, 6.097], [9.109, 4.544, 9.15], [9.432, 7.127, 12.546], [3.38, 8.829, 8.813], [7.637, 2.713, 6.305], [5.566, 8.887, 10.256], [4.771, 9.148, 12.728], [1.472, 2.885, 6.366], [3.37, 6.053, 11.258], [7.356, 9.055, 12.017], [5.841, 8.431, 11.789], [0.607, 7.782, 6.499], [1.973, 5.238, 11.487], [0.201, 0.11, 6.62], [8.557, 10.001, 11.292], [5.047, 4.182, 11.988], [10.076, 3.111, 17.539], [4.09, 1.664, 12.432], [3.066, 10.187, 14.645], [1.792, 2.91, 7.957], [9.182, 0.542, 6.308], [4.924, 5.61, 11.23], [7.462, 2.026, 9.818], [9.522, 5.233, 7.718], [5.986, 2.137, 10.533], [1.259, 1.411, 10.139], [10.381, 8.952, 9.054], [7.81, 1.194, 6.805], [5.103, 0.162, 6.841], [3.623, 8.076, 7.388], [10.328, 3.556, 9.542], [8.221, 1.046, 10.893], [5.194, 0.178, 8.449], [0.514, 9.245, 5.784], [6.644, 5.122, 7.392], [0.252, 3.848, 5.892], [9.777, 5.136, 6.131], [0.273, 1.681, 17.058], [1.739, 5.208, 13.101], [8.309, 4.967, 5.409], [5.602, 1.25, 15.536], [5.828, 8.545, 21.78], [5.829, 5.826, 21.596], [2.331, 7.08, 23.178], [2.33, 5.827, 21.596], [4.073, 9.534, 19.948], [9.352, 3.512, 19.522], [5.826, 1.825, 23.169], [7.057, 7.2, 19.467], [4.076, 0.532, 23.534], [4.088, 3.095, 14.814], [7.577, 9.663, 22.066], [0.578, 4.418, 22.083], [2.325, 3.3, 21.787], [2.394, 0.106, 19.239], [7.574, 2.972, 23.603], [9.324, 1.825, 23.172], [9.327, 3.303, 21.791], [2.538, 9.455, 17.733], [7.793, 4.129, 16.712], [6.159, 3.527, 18.178], [7.577, 8.227, 23.6], [2.321, 0.576, 21.582], [9.332, 5.831, 21.602], [9.324, 0.578, 21.583], [2.33, 8.547, 21.779], [6.1, 0.55, 18.255], [0.575, 2.972, 23.605], [5.826, 0.574, 21.582], [8.028, 1.927, 19.543], [4.077, 4.415, 22.076], [2.355, 3.33, 19.326], [0.259, 1.933, 19.818], [5.908, 5.548, 19.176], [4.079, 8.228, 23.598], [0.452, 5.235, 17.29], [5.894, 2.074, 19.458], [8.675, 8.608, 13.938], [0.704, 6.881, 18.293], [4.063, 4.457, 19.918], [5.828, 7.079, 23.178], [10.25, 7.84, 14.838], [7.532, 4.456, 20.094], [6.347, 8.947, 17.059], [7.574, 0.53, 23.539], [4.081, 5.783, 23.551], [6.525, 3.959, 15.204], [7.764, 9.636, 19.908], [2.232, 4.34, 17.685], [4.078, 9.663, 22.062], [6.572, 5.785, 17.156], [9.372, 4.947, 15.61], [7.578, 5.784, 23.556], [0.612, 9.679, 19.941], [9.328, 8.55, 21.788], [3.775, 1.791, 19.414], [9.403, 0.382, 19.507], [5.828, 3.299, 21.784], [0.586, 5.784, 23.559], [2.324, 1.825, 23.17], [0.66, 4.455, 19.961], [5.924, 8.838, 19.064], [5.921, 7.297, 16.025], [1.348, 5.906, 15.612], [0.579, 9.665, 22.064], [0.573, 0.53, 23.539], [9.33, 7.082, 23.184], [10.414, 5.88, 14.172], [7.577, 4.417, 22.081], [9.864, 0.423, 17.566], [4.075, 2.973, 23.6], [0.582, 8.228, 23.598], [3.483, 10.478, 12.978], [9.244, 1.483, 14.169], [2.588, 7.27, 19.483], [6.367, 2.338, 13.253], [1.748, 10.418, 12.334], [3.135, 1.399, 15.984], [3.276, 5.132, 14.806], [7.152, 7.501, 14.529], [8.064, 10.201, 15.102], [9.255, 7.085, 19.592], [9.035, 5.138, 18.234], [9.661, 4.681, 12.603], [1.781, 1.646, 17.835], [4.691, 7.144, 18.698], [2.068, 8.294, 15.866], [7.002, 0.498, 16.44], [7.931, 2.044, 16.371], [4.087, 7.098, 15.476]]}, "structure_after_r2SCAN": {"cell_angstrom": [10.5, 10.5, 29.0], "elements": "Si O O Si O O O O O O O O O O Si O O O O Si O Si O Si O O O Si O O Si O Si Si O O O O O Si O O Si Si Si Si Si O O O O O O Si Si O O O Si Si Si Si O O O O O O Si Si O O O O O Hf O O Hf Hf O O O Hf Hf O Hf O Hf O O Hf O O O O O O O O O O Hf Hf O Hf O Hf Hf Hf O O Hf O O O O O O O O Hf O O O O O O Hf O O Hf O Hf Hf O Hf O Hf Hf Hf O O O Ti Ca Ca O O Ca Ca O O Ca O O O O Ca Ti O O", "tags": "011000001100101101111111010100100110011011101011111001101100001100000110122221121212221222111222221221211121111121112211121121211222111122212122111111111111111111", "positions_angstrom": [[5.218, 5.362, 8.16], [1.006, 6.144, 10.705], [7.968, 3.584, 9.484], [4.324, 3.213, 6.271], [1.137, 1.319, 6.087], [6.629, 0.207, 6.289], [0.399, 10.289, 8.241], [4.559, 6.758, 7.601], [2.376, 3.878, 10.48], [1.963, 2.036, 15.391], [2.836, 3.386, 5.629], [2.194, 7.564, 6.817], [1.059, 9.183, 10.246], [7.838, 1.337, 8.407], [1.41, 2.954, 9.543], [9.023, 5.764, 10.28], [4.456, 1.588, 6.4], [9.02, 9.169, 9.896], [5.947, 6.828, 11.915], [6.734, 3.044, 14.574], [5.742, 5.42, 9.658], [4.469, 9.744, 9.549], [3.494, -0.019, 10.623], [5.611, 2.719, 12.002], [0.028, 6.51, 5.669], [9.731, 10.139, 12.426], [10.154, 7.907, 7.822], [10.065, 5.95, 11.511], [5.563, 3.87, 5.395], [4.366, 4.037, 7.694], [1.816, 10.527, 10.8], [4.326, 9.26, 6.448], [7.028, 4.199, 6.097], [9.221, 4.571, 9.194], [9.851, 7.238, 12.461], [3.38, 8.829, 8.813], [7.637, 2.713, 6.305], [5.625, 8.862, 10.224], [4.895, 9.113, 12.696], [1.472, 2.885, 6.366], [3.62, 6.185, 10.789], [7.475, 9.129, 12.002], [6.006, 8.46, 11.755], [0.607, 7.782, 6.499], [2.3, 5.338, 11.251], [0.201, 0.11, 6.62], [8.653, 10.035, 11.248], [5.09, 4.298, 11.963], [11.531, 3.384, 17.469], [4.506, 1.72, 12.669], [3.511, 10.321, 14.624], [1.792, 2.91, 7.957], [9.182, 0.542, 6.308], [5.124, 5.681, 11.102], [7.529, 2.061, 9.811], [9.522, 5.233, 7.718], [6.044, 2.233, 10.501], [1.363, 1.452, 10.171], [10.381, 8.952, 9.054], [7.81, 1.194, 6.805], [5.103, 0.162, 6.841], [3.623, 8.076, 7.388], [10.447, 3.602, 9.6], [8.282, 1.061, 10.849], [5.194, 0.178, 8.449], [0.514, 9.245, 5.784], [6.644, 5.122, 7.392], [0.252, 3.848, 5.892], [9.777, 5.136, 6.131], [1.751, 1.994, 16.982], [2.391, 5.382, 12.868], [8.309, 4.967, 5.409], [6.754, 1.568, 15.366], [7.323, 8.888, 21.69], [7.325, 6.169, 21.506], [3.827, 7.423, 23.087], [3.826, 6.17, 21.506], [5.567, 9.884, 19.868], [10.812, 3.831, 19.426], [7.321, 2.168, 23.079], [8.484, 7.506, 19.307], [5.572, 0.875, 23.444], [5.254, 3.597, 14.859], [9.072, 10.005, 21.976], [2.074, 4.76, 21.993], [3.821, 3.643, 21.697], [3.85, 0.462, 19.161], [9.07, 3.315, 23.513], [10.82, 2.168, 23.081], [10.823, 3.646, 21.7], [3.927, 9.639, 17.793], [8.974, 4.287, 16.612], [7.563, 3.778, 18.208], [9.072, 8.569, 23.509], [3.817, 0.919, 21.492], [10.827, 6.174, 21.512], [10.82, 0.921, 21.492], [3.825, 8.89, 21.689], [7.501, 0.823, 18.235], [2.071, 3.314, 23.515], [7.322, 0.917, 21.491], [9.51, 2.238, 19.486], [5.573, 4.758, 21.986], [3.816, 3.71, 19.191], [1.777, 2.232, 19.682], [7.355, 5.813, 19.12], [5.575, 8.571, 23.508], [1.754, 5.494, 17.096], [7.334, 2.304, 19.471], [9.291, 8.666, 13.898], [2.074, 7.221, 18.005], [5.501, 4.851, 19.812], [7.324, 7.421, 23.088], [10.931, 7.969, 14.707], [9.015, 4.808, 20.01], [7.503, 9.269, 16.978], [9.07, 0.873, 23.448], [5.577, 6.126, 23.46], [7.885, 4.068, 14.99], [9.252, 9.948, 19.805], [3.566, 4.698, 17.549], [5.574, 10.006, 21.972], [7.788, 5.944, 17.056], [10.545, 5.057, 15.565], [9.074, 6.126, 23.466], [2.083, 10.007, 19.868], [10.824, 8.892, 21.698], [5.231, 2.157, 19.389], [10.884, 0.698, 19.402], [7.324, 3.642, 21.694], [2.081, 6.127, 23.469], [3.82, 2.168, 23.08], [2.12, 4.785, 19.872], [7.379, 9.188, 18.999], [6.761, 7.51, 16.297], [2.361, 6.212, 15.331], [2.075, 10.008, 21.974], [2.069, 0.873, 23.449], [10.826, 7.425, 23.094], [11.242, 6.063, 14.046], [9.073, 4.76, 21.991], [11.408, 0.691, 17.46], [5.571, 3.315, 23.509], [2.078, 8.571, 23.508], [3.742, 10.54, 12.938], [10.824, 1.173, 14.08], [3.993, 7.644, 19.269], [6.909, 2.707, 12.966], [1.879, 10.635, 12.432], [4.305, 1.701, 15.607], [4.28, 5.544, 14.417], [7.786, 7.692, 14.624], [9.192, 10.374, 15.071], [10.672, 7.367, 19.462], [10.432, 5.414, 18.125], [10.294, 4.804, 12.616], [3.302, 1.944, 17.664], [6.133, 7.462, 18.505], [2.992, 8.464, 16.087], [8.137, 0.748, 16.332], [9.157, 2.207, 16.419], [4.964, 7.302, 15.64]]}, "run_times": ["melt and quench of 2 cells with the learned potential PET-MAD, 64 runs (162 atoms): 3,599 to 6,695 s each on 4 vCPUs (AMD EPYC, Intel Xeon).", "r²SCAN relaxation, 128 runs (162 atoms): 122 to 796 s each on 16 vCPUs (AMD EPYC, Intel Xeon).", "HSE06 single point, 4 runs (162 atoms): 448 to 781 s each on 16 vCPUs (AMD EPYC, Intel Xeon)."]}